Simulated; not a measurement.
{"material": "amorphous Sb₂₃Ge₉In₅Se₆₃", "nominal_atomic_percent": {"Ge": 9.0, "In": 5.0, "Sb": 23.0, "Se": 63.0}, "how_its_cells_were_made": "A learned potential (a NEP) cooled 6 melts of about 100 atoms (starting temperature 1200 K) at 0.7 K/ps, under 0.3 GPa, and another, PET-MAD, annealed them. VASP, in r²SCAN+rVV10 without spin, then relaxed each glass's atoms and volume at 0 K. The melts were cooled under a load, which was chosen to bring six trial glasses near their measured densities. So fast a quench leaves more disorder than a real glass has, and the composition may really crystallise or unmix.", "cell": "Number 3 of 6. One cell's values scatter about the glass's.", "atoms_in_the_cell": {"Ge": 9, "In": 5, "Sb": 23, "Se": 63}, "structure": {"method": "A learned potential's quench, last relaxed in r²SCAN+rVV10 by our DFT code.", "cubic_cell_side_angstrom": 14.499, "positions_angstrom": {"Ge": [[3.75, 8.08, 4.54], [9.46, 1.26, 5.91], [2.62, 1.09, 13.15], [5.92, 7.9, 11.09], [9.26, 10.71, 2.12], [6.77, 9.87, 7.67], [3.59, 12.39, 0.08], [5.74, 0.35, 10.93], [5.19, 5.6, 2.1]], "In": [[5.05, 11.14, 3.91], [2.59, 10.46, 6.65], [14.29, 7.43, 11.85], [11.38, 12.66, 4.41], [14.37, 10.12, 9.18]], "Sb": [[12.01, 6.95, 9.04], [9.44, 1.26, 12.67], [4.19, 5.62, 12.86], [1.78, 3.62, 1.78], [6.58, 13.58, 2.0], [12.19, 12.29, 12.43], [13.94, 6.72, 3.35], [5.29, 3.96, 8.64], [5.72, 11.33, 11.21], [2.37, 13.2, 9.38], [0.29, 14.0, 0.49], [6.75, 3.76, 4.99], [13.03, 4.35, 6.09], [8.57, 14.32, 8.8], [1.78, 3.4, 7.99], [1.59, 8.72, 0.05], [13.61, 1.31, 3.63], [14.03, 13.0, 6.91], [9.21, 6.68, 6.47], [9.14, 3.56, 1.61], [10.3, 9.9, 7.83], [10.9, 7.71, 0.96], [11.73, 4.3, 13.22]], "Se": [[13.82, 4.46, 2.02], [10.11, 3.47, 11.43], [7.52, 1.81, 10.25], [11.82, 9.82, 10.03], [0.28, 7.45, 9.28], [11.31, 6.53, 3.23], [14.02, 8.7, 1.71], [6.98, 9.41, 12.55], [9.66, 5.55, 14.37], [2.58, 10.07, 3.84], [3.82, 0.24, 0.51], [9.24, 6.92, 8.99], [8.22, 10.93, 9.19], [9.17, 12.2, 0.24], [6.72, 13.36, 12.51], [10.64, 1.16, 7.95], [7.0, 3.1, 0.09], [10.03, 10.93, 12.96], [5.08, 3.27, 1.47], [13.92, 13.22, 3.83], [10.87, 1.98, 0.36], [2.24, 13.33, 6.75], [14.08, 12.8, 9.55], [1.01, 5.03, 6.13], [3.96, 2.47, 6.93], [7.91, 11.97, 3.63], [3.13, 5.17, 9.35], [7.37, 0.34, 6.52], [5.26, 11.39, 6.66], [11.05, 12.27, 7.01], [11.26, 10.36, 3.24], [11.78, 6.69, 11.86], [11.24, 14.49, 11.31], [12.43, 13.02, 0.38], [7.33, 5.62, 3.21], [13.45, 1.75, 6.19], [12.46, 4.38, 8.62], [6.52, 5.65, 11.45], [9.33, 3.58, 5.34], [5.94, 8.65, 3.93], [10.28, 0.45, 3.83], [8.49, 8.57, 1.48], [5.51, 11.36, 1.04], [1.2, 6.26, 13.69], [8.34, 9.21, 5.92], [11.74, 7.77, 6.44], [5.18, 7.11, 0.33], [0.06, 9.83, 12.77], [2.58, 10.59, 9.39], [0.93, 14.08, 12.44], [1.17, 2.83, 13.84], [1.59, 11.81, 1.21], [5.21, 13.61, 9.03], [3.36, 5.89, 3.61], [6.28, 5.63, 6.73], [5.47, 8.23, 8.76], [14.31, 10.41, 6.51], [4.8, 13.79, 3.79], [3.36, 11.53, 12.41], [1.7, 1.61, 3.38], [2.96, 7.84, 6.7], [3.59, 7.84, 11.72], [4.09, 2.0, 11.53]]}}, "density": {"method": "The volume that VASP's r²SCAN+rVV10 gave after the learned potential's quench.", "known_error": "It was about 4% under the measured density in 32 chalcogenide glasses and films.", "g_per_cm3": 4.9}, "thermal_conductivity": {"method": "Calculated by the harmonic theory of Allen and Feldman, in r²SCAN+rVV10 without spin, by our plane-wave PAW DFT code. That relaxed the cell's atoms again at its volume, to 0.003 eV/Å, and found its force constants by perturbation theory, at 300 eV and Γ. They were interpolated to 4×4×4 wavevectors, with the long-ranged forces of the Born charges. A mode's diffusivity sums its couplings to the others by the heat flux, and we gave that sum's delta function a Gaussian's standard deviation of 0.37 meV, which is four spacings of the lower half of the modes. The modes have Bose–Einstein statistics, and the structure is frozen at every temperature. Anharmonicity, the long free paths of sound waves, any electrons' heat and a film's interfaces are left out.", "known_error": "It usually reads low, and it failed its check on changes. For about 35 chalcogenide glasses and films at room temperature, it gave a median of about 0.75 of the measured value, and 0.6 to 1.15 for eight in ten. Most bulk selenides read about 0.7, as did Ge₂Sb₂Te₅, the best-measured film, while one laboratory's films and two Te-rich glasses mostly read high. It followed the changes among bulk Ge–Ga–Se glasses, but among like tellurides it did worse than assuming none. Other temperatures are unchecked, and many such glasses soften or crystallise below 600 K.", "at_300_k_w_per_m_k": 0.158, "along_x_y_and_z_at_300_k_w_per_m_k": [0.163, 0.157, 0.155], "by_temperature_w_per_m_k": {"100 K": 0.142, "150 K": 0.151, "200 K": 0.155, "250 K": 0.157, "300 K": 0.158, "400 K": 0.159, "500 K": 0.16, "600 K": 0.16}}, "dielectric_response": {"method": "Perturbation theory in r²SCAN+rVV10 by our DFT code, on one shifted k-point, with the ions' part from the harmonic modes at Γ. One soft mode can dominate that part in a cell.", "known_error": "These weren't checked against measurements, and defect levels in a quenched cell's gap can inflate them. In 99 chalcogenide cells the electronic constant was a median 6% above that of a method in VASP, and the static one 9%. In this cell, the program warned that the k-points may be too few for this response.", "electronic_dielectric_constant": 9.68, "static_dielectric_constant": 19.2, "mean_born_charges_e": {"Ge": 2.66, "In": 3.05, "Sb": 2.85, "Se": -1.66}}, "run_times": ["r²SCAN+rVV10 relaxation, perturbation theory with a field and Allen–Feldman sums in our DFT code (100 atoms): 1,030 s on 16 vCPUs (AMD EPYC)."]}